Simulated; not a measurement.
{"formula": "KMnCrSe3", "space_group": "P2_1/m", "property": "magnetic ground state among collinear orders", "method": {"name": "r²SCAN", "program": "dft", "known_error": "On insulators without a U in our tests, it told rightly whether a magnet has a net moment or is an antiferromagnet in 124 of 135, missed measured ordered moments by 0.4 μB on average, and gave an order to 9 of 22 that really have none. Its competing phases and elements may have used any of our builds. Put on one zero, their energies agreed within 0.13 meV per atom in nine of ten, but about one magnetic run in fifty ended in another state."}, "notes": ["The moments are spins alone, and a site's is that within a sphere whose radius is about 0.4 of its atom's shortest bond.", "A label such as Se1 counts that element's sites, in the structure's order."], "caution": "Some of these results are doubtful; see the notes after them.", "values": {"magnetic_order": "antiferromagnetic", "kind_of_order_is_decided_in_this_method": true, "net_moment_μB_per_formula_unit": 0.0, "site_moments_μB": {"Mn": [3.97, -3.97], "Cr": [2.93, -2.93], "Se1": [0.08, -0.08], "Se2": [0.17, -0.17], "Se3": [0.05, -0.05]}, "list_of_orders": [{"order": "the ground state's order (spins opposed in all of the Mn–Mn pairs at 2.99 Å, all of the Cr–Mn pairs at 3.29 Å, none of the Cr–Cr pairs at 3.65 Å and none of the Cr–Mn pairs at 7.07 Å)", "energy_meV_per_magnetic_atom": -153}, {"order": "spins opposed in all of the Mn–Mn pairs at 2.99 Å, all of the Cr–Mn pairs at 3.29 Å, none of the Cr–Cr pairs at 3.65 Å and all of the Cr–Mn pairs at 7.07 Å", "energy_meV_per_magnetic_atom": -152}, {"order": "spins opposed in all of the Mn–Mn pairs at 2.99 Å, all of the Cr–Mn pairs at 3.29 Å, all of the Cr–Cr pairs at 3.65 Å and none of the Cr–Mn pairs at 7.07 Å", "energy_meV_per_magnetic_atom": -132}, {"order": "Cr opposed to Mn (spins opposed in none of the Mn–Mn pairs at 2.99 Å, all of the Cr–Mn pairs at 3.29 Å, none of the Cr–Cr pairs at 3.65 Å and all of the Cr–Mn pairs at 7.07 Å)", "energy_meV_per_magnetic_atom": -47}, {"order": "parallel spins", "energy_meV_per_magnetic_atom": 0}]}, "structure": {"cell": {"a": 8.486, "b": 3.878, "c": 9.672, "beta": 111.62}, "sites": [["K", "2e", 0.2245, 0.25, 0.2435], ["Mn", "2e", 0.0794, 0.25, 0.6114], ["Cr", "2e", 0.6716, 0.25, 0.1411], ["Se", "2e", 0.1278, 0.25, 0.874], ["Se", "2e", 0.5281, 0.25, 0.8636], ["Se", "2e", 0.7685, 0.25, 0.4466]], "relaxed_in": "r²SCAN", "starting_structure": "a calculated one from the Alexandria database"}, "ground_state": {"method": "r²SCAN", "program": "dft", "energy_above_hull_meV_per_atom": 21}, "notes_on_the_results": {"notes": ["By their coarse meshes of k-points, the list's energies can be several meV off.", "Spins are opposed in all of the Mn–Mn pairs at 2.84 Å and in all of the Cr–Mn pairs at 3.20 Å.", "This is the lowest state found from 26 collinear starts. The list's distances and energies, per Mn or Cr atom, are from rougher runs with fewer k-points, on the structure relaxed from parallel spins. With the two compared states relaxed and with the full k-points, this state lies 187 meV per Mn or Cr atom below parallel spins. The list leaves out further states, from −132 up.", "Without a U, the gap in r²SCAN of a compound with moments on an open d shell can be several times too narrow."]}}